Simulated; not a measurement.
{"formula": "SrCo2GeAs", "space_group": "I4mm", "property": "magnetocrystalline anisotropy and orbital moments", "method": {"name": "r²SCAN with spin–orbit coupling, in the projected form, by second variation, summed by tetrahedra, without the spins' canting", "program": "dft", "known_error": "On 20 ferromagnetic metals in our tests, given their measured structures and orders, it had the measured easy direction for 16 and the anisotropy constant within a factor of two for 10, but another order can reverse its sign. r²SCAN has no unique form for spins that can tilt. On 60 random magnets with small cells, in the DFT code but with smearing, older PAW data and coarser k-meshes, the spin–orbit part in its multicollinear form, which we trust less, differed from the projected form's by a median of 21%, and had the other sign for 6."}, "notes": ["In the calculated order, spins are opposed in half of the Co–Co pairs at 2.86 Å and in all at 4.04 Å. The real crystal's pattern can be another.", "The anisotropy is for 0 K, and includes the dipolar energy. We haven't tested the orbital moments against measurements.", "The remaining notes are on the crystal's structure and ground state.", "r²SCAN puts the magnetic metals Cr, Fe and Co too low in energy beside many of their compounds, so one that has been made can seem unstable, most of all where that element is among its competing phases.", "r²SCAN can give a metal moments that are too large, or that the real one lacks, and can choose the wrong order."], "caution": "The crystal's structure or ground state is in some doubt; see the notes after the results.", "values": {"anisotropy_constant_MJ_per_m3": 0.47, "anisotropy_energy_meV_per_magnetic_atom": 0.13, "easy_axis": "[110]", "hard_axis": "[1 −1 0]", "direction_is_clear_of_the_k_point_error": true, "orbital_moments_μB": {"spins along [110]": {"Co": 0.062}, "spins along c": {"Co": 0.054}}}, "structure": {"cell": {"a": 4.044, "c": 10.887}, "sites": [["Sr", "2a", 0, 0, 0], ["Co", "4b", 0, 0.5, 0.2473], ["Ge", "2a", 0, 0, 0.3531], ["As", "2a", 0, 0, 0.6417]], "relaxed_in": "r²SCAN", "starting_structure": "a calculated one from the Open Quantum Materials Database"}, "ground_state": {"method": "r²SCAN", "program": "dft", "energy_above_hull_meV_per_atom": 80, "magnetic_order": "antiferromagnetic"}, "notes_on_the_results": {"notes": ["Spin–orbit coupling is added to the collinear state by second variation. In r²SCAN the spin moments within atomic spheres are Co ±1.03 μB.", "The easiest direction is [110]. Spins along c cost 0.129 meV per magnetic atom more, and along [1 −1 0], the hardest, 0.199. The barrier between the first two is K = 0.47 MJ/m³. The order has less symmetry than the crystal, and this is for the domain whose spins are reversed by the shortest step along [1 −1 1] and kept by that along [111].", "In meV per magnetic atom, the energy along c less that along [110] is made of +0.127 from spin–orbit coupling in second variation with smearing, −0.001 from removing the smearing and +0.004 from the dipolar fields between the atoms (without a sample's shape). Half the change in each element's spin–orbit energy is Sr +0.004, Co +0.111, Ge −0.004, As +0.014. That splits what two elements cause together equally between them, and would add up to the first part if second order were exact.", "Orbital moments are means over a site's atoms, projected on orthogonalised (Löwdin) atomic orbitals, in second variation, and positive where parallel to the atom's spin.", "The dipolar part is summed over the spin density of the run without spin–orbit coupling. It leaves out each atom's field on itself, taking an atom to be all the points that lie nearest to it. With touching spheres as the atoms, it would be +0.003 meV per magnetic atom, in place of +0.004.", "In its projected form, r²SCAN sees the spin density only along the direction that is being tested, so a tilt of the spins away from that direction has no exchange field. Symmetry lets the spins cant when they lie along some of these directions. The projected form leaves out the energy of that canting, which can exceed the whole anisotropy, and reverse its sign.", "The finest k-mesh has 2,048 points. The directions' energies are summed on it by tetrahedra, which have no smearing but converge more slowly with the k-mesh. The density, the spin and orbital moments and the elements' shares have a Gaussian smearing of 0.1 eV. The PAW data and the cutoff, of 561 eV, are the defaults of the DFT code.", "The remaining notes are on the crystal's structure and ground state.", "In its magnetic order, a distortion strains the crystal by up to 1.4%, which is averaged out in the structure that is given."]}, "run_times": {"this_property": ["r²SCAN single point (10 atoms, 256 k-points, spin-polarised): 58 s on 4 vCPUs (Intel Xeon).", "NumPy and SciPy, dipolar sum over the spin density: 6 s on 4 vCPUs (Intel Xeon).", "r²SCAN single point with force-theorem magnetic anisotropy, continued from the converged state, 2 runs (10 atoms, 256 k-points, spin-polarised): 3.6 min and 16 min (2,048-point k-mesh for the non-self-consistent bands) on 4 vCPUs (Intel Xeon).", "Together these used 82 vCPU-minutes."]}}